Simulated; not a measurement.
{"formula": "PtSnS", "space_group": "Pca2_1", "property": "Seebeck coefficient against doping and temperature", "of": {"carriers": "electrons"}, "method": {"name": "Boltzmann equation at a constant relaxation time, on HSE06's bands with spin–orbit coupling, as our own script fitted them to its levels and r²SCAN's", "program": "The DFT code and BoltzTraP2 26.3.1", "known_error": "In our tests on 16 doped crystals with gaps under 1 eV in r²SCAN, it missed 66 measured coefficients by 20 μV/K in the median, and nine in ten by under 70."}, "notes": ["BoltzTraP2 interpolated the bands from 499 k-points that symmetry leaves distinct, and misses further points near the edges by about 1 meV.", "Each mass is that of one parabolic band with as many electrons and the same conductivity or Seebeck coefficient. Those are of the electrons alone, and count the undoped crystal's own among them.", "The values without an axis are for grains of all orientations side by side.", "While one sign of carrier conducts, the coefficient depends on how the relaxation time changes with energy, and not on its length. The second set of values has scattering in proportion to the density of states, which in doped crystals missed measurements by more, nearly always falling short, and sometimes had the wrong sign.", "Doping only moves the Fermi level in the static crystal's bands, which is crude at 10²¹ per cm³. Phonon drag and polarons are left out, and whether the crystal can be so doped or so heated isn't calculated."], "caution": "Some of these results are doubtful; see the notes after them.", "structure": {"cell": {"a": 6.165, "b": 6.174, "c": 6.144}, "sites": [["Pt", "4a", 0.0072, 0.2359, 0], ["Sn", "4a", 0.1163, 0.6334, 0.1131], ["S", "4a", 0.1196, 0.1277, 0.3787]], "relaxed_in": "r²SCAN", "starting_structure": "a calculated one from the Open Quantum Materials Database"}, "values": {"net_doping_per_cm3": [1e+18, 1e+19, 1e+20, 1e+21], "seebeck_coefficient_microvolt_per_K": {"300 K": [-401, -222, -99, -38], "600 K": [-542, -349, -182, -78], "900 K": [-594, -431, -248, -113]}, "seebeck_coefficient_with_scattering_by_density_of_states_microvolt_per_K": {"300 K": [-308, -131, -18, -3], "600 K": [-426, -234, -74, -12], "900 K": [-494, -308, -130, -28]}, "seebeck_coefficient_by_axis_microvolt_per_K": {"a": {"300 K": [-404, -224, -94, -41], "600 K": [-538, -344, -176, -82], "900 K": [-602, -427, -244, -117]}, "b": {"300 K": [-402, -223, -104, -41], "600 K": [-549, -356, -190, -80], "900 K": [-573, -439, -256, -115]}, "c": {"300 K": [-398, -219, -100, -33], "600 K": [-541, -348, -182, -72], "900 K": [-603, -428, -245, -107]}}, "conductivity_over_relaxation_time_1e18_per_ohm_m_s": {"300 K": [0.12, 1.1, 9.8, 53], "600 K": [0.094, 0.92, 8.1, 51], "900 K": [0.078, 0.73, 6.8, 48]}, "conductivity_over_relaxation_time_by_axis_1e18_per_ohm_m_s": {"a": {"300 K": [0.11, 1.1, 9.7, 46], "600 K": [0.091, 0.89, 7.7, 45], "900 K": [0.073, 0.69, 6.3, 43]}, "b": {"300 K": [0.094, 0.91, 8.0, 49], "600 K": [0.077, 0.76, 6.9, 47], "900 K": [0.068, 0.63, 5.9, 44]}, "c": {"300 K": [0.14, 1.4, 12, 63], "600 K": [0.11, 1.1, 9.8, 60], "900 K": [0.092, 0.88, 8.1, 55]}}, "undoped_seebeck_coefficient_microvolt_per_K": {"600 K": -303, "900 K": -176}, "undoped_seebeck_coefficient_with_scattering_by_density_of_states_microvolt_per_K": {"600 K": -724, "900 K": -462}, "undoped_seebeck_coefficient_by_axis_microvolt_per_K": {"a": {"600 K": -578, "900 K": -353}, "b": {"600 K": 97, "900 K": 86}, "c": {"600 K": -522, "900 K": -334}}, "undoped_conductivity_over_relaxation_time_1e18_per_ohm_m_s": {"600 K": 0.00038, "900 K": 0.022}, "undoped_conductivity_over_relaxation_time_by_axis_1e18_per_ohm_m_s": {"a": {"600 K": 0.0003, "900 K": 0.018}, "b": {"600 K": 0.00043, "900 K": 0.026}, "c": {"600 K": 0.0004, "900 K": 0.023}}, "undoped_carriers_of_each_sign_per_cm3": {"600 K": 2700000000000000.0, "900 K": 1.9e+17}, "fermi_level_above_the_conduction_band_bottom_eV": {"300 K": [-0.05, 0.02, 0.13, 0.33], "600 K": [-0.17, -0.05, 0.09, 0.32], "900 K": [-0.34, -0.16, 0.03, 0.29]}, "conductivity_mass_in_electron_masses": {"300 K": [0.24, 0.25, 0.29, 0.53], "600 K": [0.3, 0.31, 0.35, 0.56], "900 K": [0.38, 0.39, 0.42, 0.59]}, "seebeck_mass_in_electron_masses": {"300 K": [0.49, 0.54, 0.76, 1.3], "600 K": [0.73, 0.75, 0.89, 1.3], "900 K": [0.94, 0.95, 1.0, 1.4]}, "highest_power_factor_over_relaxation_time_1e10_W_per_m_K2_s": {"300 K": 9.9, "600 K": 32, "900 K": 60}, "doping_at_that_power_factor_per_cm3": {"300 K": 2e+20, "600 K": 4e+20, "900 K": 9e+20}, "seebeck_coefficient_at_that_power_factor_microvolt_per_K": {"300 K": -80, "600 K": -112, "900 K": -120}, "with_a_coefficient_of_at_least_100_microvolt_per_K": {"highest_power_factor_over_relaxation_time_1e10_W_per_m_K2_s": {"300 K": 9.6}, "doping_at_that_power_factor_per_cm3": {"300 K": 1e+20}, "seebeck_coefficient_at_that_power_factor_microvolt_per_K": {"300 K": -100}}, "gap_of_these_bands_eV": 1.03}, "ground_state": {"method": "r²SCAN", "program": "dft", "energy_above_hull_meV_per_atom": 0, "magnetic_order": "none"}, "notes_on_the_results": {"notes": ["The bands are r²SCAN's, corrected by a fit to HSE06's own levels at 50 k-points. Near the edges the fit misses a point that is left out of it by about 6 meV, on average.", "The bands have a gap of 1.03 eV, against a gap of 0.78 eV in r²SCAN with spin–orbit coupling.", "Within 0.3 eV of their bottom, the conduction bands have minima at a point near k = (0.4, 0.5, 0.37) (4 valleys, with one spin), at a point near k = (0.38, 0.5, 0.37) (4 valleys, with one spin, 0.06 eV higher), at a point near k = (0, 0.12, 0) (2 valleys, 0.14 eV higher) and at Γ (one valley, 0.24 eV higher). Here k is in the reciprocal axes of the conventional cell. Valleys with a barrier of under 15 meV between them count as one. Where the coupling parts the spins, a valley that is named for a point may lie beside it.", "The undoped crystal's own electrons and holes change the coefficient by 10 μV/K or more up to 10¹⁸ per cm³ at 900 K, and the second set's often at heavier doping and lower temperature too. Those values hang on the gap, and on giving electrons and holes the same relaxation time.", "The undoped values hang on the gap, and the coefficient above all on the assumption that electrons and holes have the same relaxation time. At 600 K they hold only for a perfect crystal, since a real one's defects can outnumber so few carriers. At 600 K the coefficient can be tens of μV/K off, since the sums count no state over 18 kT from the Fermi level. At 300 K the gap is too wide for the sums to give them.", "The highest power factor is sought among the dopings of 10¹⁷ to 10²¹ per cm³ that give the coefficient the carriers' own sign, and leave the Fermi level within 0.5 eV of the gap. At 300 K its coefficient is under 100 μV/K in size, so the carriers' own conduction of heat would leave a poor thermoelectric.", "The remaining notes are on the crystal's structure and ground state.", "At its size, the gap in r²SCAN is typically 20 to 40% too narrow, by our tests, and can be under half the real one."]}, "run_times": {"this_property": ["r²SCAN+SOC single point with band energies, 11 runs (12 atoms, 96 k-points): from 26 s (bands at 8 k-points) to 66 s (bands at 87 k-points) on 16 vCPUs (AMD EPYC), summing to 9.0 min.", "Gaussian-process model of a hybrid's correction to the bands, 4 runs: 3 to 4 s each on 4 vCPUs (AMD EPYC), summing to 13 s.", "HSE06+SOC single point with band energies, 4 runs (12 atoms, 3×3×3 k-mesh, light settings): from 2.1 min to 2.6 min (both of those: bands at 9 k-points) on 32 vCPUs (AMD EPYC), summing to 9.3 min.", "BoltzTraP2, band interpolation and Boltzmann transport (12 atoms, 20 bands, 499 irreducible k-points): 18 s on 4 vCPUs (AMD EPYC).", "BoltzTraP2, band interpolation and search for valleys (12 atoms, 20 bands, 499 irreducible k-points): 14 s on 4 vCPUs (AMD EPYC).", "Together these used 7.4 vCPU-hours."]}}